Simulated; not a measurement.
{"formula": "La2Pd4Zn3In", "space_group": "P-4m2", "property": "optical response and colour of a metal", "method": {"name": "r²SCAN", "program": "dft", "known_error": "In our tests on 21 metals, its reflectance near 633 nm missed the measured one by 4 percentage points in the median, but by 19 to 28 in copper, TiN and AuAl₂, and in an earlier test by 38 in VN."}, "notes": ["The spectrum is that of independent particles, without local fields or spin–orbit coupling. The free electrons' damping isn't calculated, but taken as 0.1 eV. The transitions between bands are smeared by 0.1 eV, and their lifetimes, which would smooth peaks and dips, are left out.", "A reflectance is a flat surface's at normal incidence, and the colour is that of its mirror reflection in daylight. They and ε are means over polarisations. The film is free-standing and has that mean ε, and the sunlight is AM1.5G. The sphere is far smaller than the wavelength, and a value for a range is a mean over photon energy.", "r²SCAN misplaces the f levels of La, so the transitions from or to them are unreliable.", "The lowest plasmon is taken as the first energy at which ε₁ rises through zero with an ε₂ under 2, or under 5 if that zero is sharp. The strongest peak of energy loss can lie far higher. Over 8 eV ε₁ often grazes zero, so the plasmon can be many eV wide, and another zero could have counted. Its energy hasn't been tested against measurement."], "structure": {"cell": {"a": 4.281, "c": 10.958}, "sites": [["La", "2g", 0, 0.5, 0.2402], ["Pd", "1a", 0, 0, 0], ["Pd", "1b", 0.5, 0.5, 0], ["Pd", "2g", 0, 0.5, 0.6484], ["Zn", "1c", 0.5, 0.5, 0.5], ["Zn", "2g", 0, 0.5, 0.8774], ["In", "1d", 0, 0, 0.5]], "relaxed_in": "r²SCAN", "starting_structure": "a calculated one from the Alexandria database"}, "values": {"unscreened_plasma_energy_of_free_electrons_eV": 4.26, "least_unscreened_plasma_energy_over_polarisations_eV": 3.7, "polarisation_of_plasmon_and_onset": "across c", "lowest_plasmon_eV": 11.13, "interband_onset_eV": null, "reflectance_percent": {"450 nm": 48, "550 nm": 56, "633 nm": 60, "650 nm": 63}, "permittivity_at_633_nm": {"ε1": -7.0, "ε2": 11}, "interband_ε2": {"0.5 eV": 107, "0.75 eV": 65, "1 eV": 39, "1.25 eV": 23, "1.5 eV": 17, "2 eV": 11, "3 eV": 7.9, "5 eV": 4.9}, "plasmonic_quality_−ε1/ε2_at_633_nm": 0.61, "colour_CIELAB": {"L*": 80, "a*": 0, "b*": 7, "C*": 7}, "sunlight_absorbed_by_an_opaque_piece_percent": 34, "daylight_through_a_10_nm_film_percent": 35, "width_of_hyperbolic_range_eV": 0.0, "absorption_of_a_small_sphere_in_water_um2_per_um3": {"400 to 700 nm": 25, "700 to 1350 nm": 4.8}, "mean_interband_ε2_from_800_to_2500_nm": 44}, "ground_state": {"method": "r²SCAN", "program": "dft", "energy_above_hull_meV_per_atom": 46, "magnetic_order": "none"}, "notes_on_the_results": {"notes": ["The free electrons' plasma energy is 4.26 eV (4.5 across c and 3.7 along c). The plasmon is given for light polarised across c, where the crystal conducts best. That polarisation's ε₁ first rises through zero at 7.16 eV, but with an ε₂ of 3.0 that is too damped to count as a plasmon. With such a loss a zero counts only if its width is under a fifth of its energy, and this one's width is 2.35 eV. The lowest zero that is sharp, or has little loss, is the plasmon at 11.13 eV.", "Up to 8 eV, the mean ε₂ of the transitions between bands has a local peak of 10 at 3.6 eV. For light polarised across c, the ε₂ of the transitions between bands is already over 1 at 0.3 eV, the lowest energy that is looked at, so no onset is given. A clear window, in which it stays under 1 just above the plasmon, is looked for only where the plasmon lies under 5 eV.", "At 633 nm, depending on the polarisation, it reflects 59% across c and 64% along c, a contrast of 6 points by the unrounded values.", "The absorption of a small sphere of it in water has no strong, clear peak between 0.5 and 5 eV, but rises to 101 μm² per μm³ by 5 eV. The sphere's plasmon needs ε₁ near −3.5 and a small ε₂.", "From 2.76 eV to 3.61 eV, ε₁ is negative for one polarisation and positive for another, and that is the widest of several such stretches. But to count as hyperbolic it has to be larger in size than ε₂ in both, and no such range is 0.05 eV wide. Within that stretch it comes nearest at 3.13 eV, where ε is −2.7 + 8.0i across c and 2.7 + 7.9i along c."]}, "run_times": {"this_property": ["r²SCAN single point with independent-particle optics (10 atoms, 294 k-points, 147-point k-mesh for the optics, 178 bands, k·p interpolation between the k-points): 2.4 min on 4 vCPUs (AMD EPYC)."]}}